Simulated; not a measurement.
{"formula": "HgZnTe2", "space_group": "I-42d", "property": "vacancy", "of": {"defect": "Te vacancy", "ends_as": "Hg on Te's site beside a vacancy of Hg", "charge": 0}, "method": {"name": "r²SCAN+rVV10 supercell, relaxed in a fixed cell", "program": "dft", "known_error": "In 25 pure metals the vacancy's energy was 0.3 eV from the measured one on average and up to 1.1 eV off, and five vacancies other than O's in compounds with a gap were 0.2 to 1.1 eV too low; no alloy or metallic compound was checked, and of magnetic compounds only two oxides, whose O vacancies were 0.3 and 0.9 eV too high."}, "notes": ["It is in a supercell of 64 atoms that repeats every 12.6 Å.", "In the compound the chemical potential of Te is at most its element's, and wherever it is lower, the vacancy costs less by as much.", "Only the neutral defect was calculated, though in a crystal with a gap a charged one may cost less.", "The values leave out spin–orbit coupling.", "The remaining notes are on the crystal's structure and ground state.", "The ground state's two gaps alone don't show whether spin–orbit coupling has inverted the bands.", "Without spin–orbit coupling, a narrow gap in r²SCAN+rVV10 of a compound of Sb, Te, Hg or Tl can be too wide as well as too narrow.", "With spin–orbit coupling a gap in r²SCAN+rVV10 is usually too narrow, unless the bands are inverted, so it needn't be nearer the real one than the gap without."], "caution": "Some of these results are doubtful; see the notes after them.", "values": {"formation_energy_with_its_atom_put_in_its_element_eV": 1.95, "element_as": "trigonal Te (space group P3_121)", "change_of_net_moment_muB": 0.0}, "structure": {"cell": {"a": 6.312, "c": 12.513}, "sites": [["Hg", "4a", 0, 0, 0], ["Zn", "4b", 0, 0, 0.5], ["Te", "8d", 0.2757, 0.25, 0.125]], "relaxed_in": "r²SCAN+rVV10", "starting_structure": "a calculated one from the Open Quantum Materials Database"}, "ground_state": {"method": "r²SCAN+rVV10", "program": "dft", "energy_above_hull_meV_per_atom": 3, "magnetic_order": "none"}, "notes_on_the_results": {"notes": ["With no atom moved, it would take 3.46 eV in a run without spin, and perhaps far less with spin. In the unrelaxed cell, electrons or holes crowd the bands, for which our own rough estimate has taken 0.28 eV off. Without such corrections, relaxing gains 1.79 eV.", "Relaxing moves the nearest atoms: 2 Zn by 0.37 Å outwards; 2 Hg by between 2.66 Å inwards and 0.47 Å outwards. One Hg atom moves into the empty site and leaves its own, so the defect is an antisite beside a vacancy of Hg. The distances that shorten by 0.4 Å or more, to under 3.6 Å, are 2 Hg–Zn from 4.45 to 2.99 Å and 1 Hg–Hg from 4.44 to 3.43 Å.", "The crystal's gap in r²SCAN+rVV10 is 0.59 eV, and the vacancy leaves no level deep in it, and no free electrons or holes. Its filled levels lie in the valence band or near it, so any electrons that it frees lie that low, which doesn't rule out a deep donor.", "A learned potential (PET-OMat) gave DFT its first guess. It also pushed the atoms around this vacancy to look for other minima, and the lowest that it reached in that way led DFT to the form that counts. Such a search can miss a still lower one. Also relaxed: the same site from its first guess, 0.15 eV higher (its largest move is Hg's 0.97 Å and its shortest new contact is Hg–Hg at 2.74 Å)."]}, "run_times": {"this_property": ["The learned potential PET-OMat, relaxations of a supercell with a vacancy (63 atoms, 1 defect position): 72 s on 16 vCPUs (AMD EPYC).", "r²SCAN+rVV10 relaxation in a fixed cell, 4 runs (9 k-points): from 75 s (63 atoms, 6 steps) to 2.3 min (63 atoms, 10 steps) on 16 vCPUs (AMD EPYC), summing to 6.8 min.", "r²SCAN+rVV10 single point, 9 runs (63 atoms): from 39 s (9 k-points) to 2.3 min (3×3×3 k-mesh) on 16 vCPUs (AMD EPYC), summing to 12 min.", "r²SCAN+rVV10 single point (8 atoms, 72 k-points): 8 s on 4 vCPUs (AMD EPYC).", "Together these used 5.4 vCPU-hours.", "Its runs, timed or not, include those on the perfect crystal, but not any shared ones behind its element's energy."]}}